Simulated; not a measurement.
{"formula": "Y4ZrRh5", "space_group": "P4/mmm", "property": "electric field gradients and quadrupole couplings", "method": {"name": "r²SCAN", "program": "dft", "known_error": "In our tests on 74 crystals, 83 quadrupole couplings of various elements lay typically 10% from the measured ones, and within 25% four times in five, though small ones can be far off."}, "notes": ["The gradients are for atoms at rest. Vzz is the tensor's principal value of largest size. A coupling is the size of eQVzz/h, for the isotope's tabulated quadrupole moment Q (Stone, IAEA, INDC(NDS)-0833, 2021). A site's number counts its element's sites in the structure's order."], "structure": {"cell": {"a": 3.367, "c": 17.219}, "sites": [["Y", "2g", 0, 0, 0.1975], ["Y", "2g", 0, 0, 0.399], ["Zr", "1a", 0, 0, 0], ["Rh", "1d", 0.5, 0.5, 0.5], ["Rh", "2h", 0.5, 0.5, 0.0876], ["Rh", "2h", 0.5, 0.5, 0.2965]], "relaxed_in": "r²SCAN", "starting_structure": "a calculated one from the Alexandria database"}, "values": {"sites": {"Y1": {"Vzz_1e21_V_per_m2": -1.96, "asymmetry": 0.0}, "Y2": {"Vzz_1e21_V_per_m2": -2.19, "asymmetry": 0.0}, "Zr": {"Vzz_1e21_V_per_m2": 2.5, "asymmetry": 0.0, "Vzz_axis": "along c", "isotope": "91Zr", "quadrupole_coupling_size_MHz": 10.7, "highest_NQR_line_MHz": 3.2}, "Rh1": {"Vzz_1e21_V_per_m2": 2.28, "asymmetry": 0.0}, "Rh2": {"Vzz_1e21_V_per_m2": -2.12, "asymmetry": 0.0}, "Rh3": {"Vzz_1e21_V_per_m2": 2.26, "asymmetry": 0.0}}}, "ground_state": {"method": "r²SCAN", "program": "dft", "energy_above_hull_meV_per_atom": 7, "magnetic_order": "none"}, "notes_on_the_results": {"notes": ["At Y1, Y2, Rh1, Rh2 and Rh3, a coarser mesh of k-points may change the gradient by up to a quarter, or by 0.04 × 10²¹ V/m² where it is small."]}, "run_times": {"this_property": ["r²SCAN single point with electric field gradients (10 atoms, 2,028 k-points): 18 s on 16 vCPUs (AMD EPYC).", "r²SCAN single point with electric field gradients (10 atoms, 968 k-points): 39 s on 4 vCPUs (AMD EPYC).", "Together these used 7.4 vCPU-minutes."]}}